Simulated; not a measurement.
{"formula": "Li2NpO3", "space_group": "Cmmm", "property": "relaxed structure and formation energy", "method": {"name": "r²SCAN+U (U = 1 eV on Np)", "program": "dft", "known_error": "On 18 oxides and halides of Np and Pu in our tests, each left out of the fit of its elements' energies, it missed measured formation enthalpies by 0.04 eV per atom on average, but, partly against estimated enthalpies, it put some halides 0.05 to 0.27 too low."}, "notes": ["A learned potential took the relaxation's first steps, and DFT finished it. No distortion of lower symmetry was looked for, except any that an order of spins or orbitals brings, so the crystal may be unstable against one.", "The values with spin–orbit coupling rest on a further run, with no atom moved and the spins started along c. All the others leave it out.", "The hull is built from a list of measured and predicted phases of these elements, in the same method. Most of those were relaxed by a learned potential and then loosely by DFT, which in a few left the potential's cell as it was.", "The energies of the metals with a U, and of O₂, F₂ and Cl₂, each have a shift that is fitted to measured formation enthalpies.", "A label such as O1 counts that element's sites, in the structure's order.", "The formation energy is relative to bcc Li, Np's fitted energy and O₂'s fitted energy.", "Our list of phases has no other structure of this formula, so none was compared.", "The moments on neptunium are the spins alone, without the orbital moment, which opposes the spin and is usually as large or larger. The real moments on neptunium, and their order, may be quite different, or they may vanish.", "Neptunium has no stable isotope, so this crystal is radioactive.", "Its gap is called direct or indirect in the zone of the magnetic cell, which is twice as large as the crystal's primitive cell and folds its bands.", "The formation energy isn't corrected for spin–orbit coupling.", "In our tests on NpO₂ and PuO₂, the gap in r²SCAN+U was 0.9 to 1.4 eV too narrow (against the measured gaps in McCleskey et al., J. Appl. Phys. 113, 013515, 2013).", "r²SCAN+U can choose the wrong magnetic order, or give one to a crystal that really has none."], "caution": "Some of these results are doubtful; see the notes after them.", "structure": {"cell": {"a": 4.468, "b": 9.597, "c": 3.527}, "sites": [["Li", "4i", 0, 0.1579, 0], ["Np", "2c", 0.5, 0, 0.5], ["O", "2d", 0, 0, 0.5], ["O", "4i", 0, 0.3546, 0]], "relaxed_in": "r²SCAN+U (U = 1 eV on Np)", "before_relaxation": {"source": "a calculated one, made by putting other elements into a structure from the Materials Project or the Crystallography Open Database and relaxing it with the learned potential PET-OMat", "space_group": "Cmmm", "cell": {"a": 4.461, "b": 9.609, "c": 3.495}, "sites": [["Li", "4i", 0, 0.1565, 0], ["Np", "2c", 0.5, 0, 0.5], ["O", "2d", 0, 0, 0.5], ["O", "4i", 0, 0.3559, 0]]}}, "values": {"formation_energy_eV_per_atom": -2.82, "energy_above_hull_meV_per_atom": 27, "band_gap_eV": 1.82, "gap_is_direct": false, "least_direct_gap_eV": 1.83, "density_g_per_cm3": 6.56, "volume_Å3_per_atom": 12.6, "magnetic_order": "antiferromagnetic", "kind_of_order_is_decided_in_this_method": true, "net_moment_μB_per_formula_unit": 0.0, "band_gap_with_spin_orbit_eV": 1.8, "dimensions_of_bonding": 3, "is_polar": false, "nearest_neighbours_Å": {"Li–O": 1.89, "Np–O": 2.23}, "neighbours": {"Li": "5 O (1 at 1.89, 2 at 2.24 and 2 at 2.33 Å) [LiO₅ trigonal bipyramid]", "Np": "6 O (2 at 2.23 and 4 at 2.25 Å) [NpO₆ octahedron, angles 77 to 103°]", "O1": "2 Np at 2.23 Å and 4 Li at 2.33 Å", "O2": "3 Li (1 at 1.89 and 2 at 2.24 Å) and 2 Np at 2.25 Å"}, "shortest_distances_of_other_pairs_Å": {"Li–Li": 2.85, "Li–Np": 3.22, "Np–Np": 3.53}, "lowest_mixture_of_other_formulas": [{"formula": "Li2O", "space_group": "Fm-3m", "share_of_atoms": 0.5, "formation_energy_eV_per_atom": -2.031, "structure_is_from": "the Materials Project"}, {"formula": "NpO2", "space_group": "Fm-3m", "share_of_atoms": 0.5, "formation_energy_eV_per_atom": -3.662, "structure_is_from": "the Materials Project"}], "energy_above_that_mixture_meV_per_atom": 27}, "notes_on_the_results": {"notes": ["Through its 5 O, Li shares edges with 3 Li and 4 Np, and corners with 6 Li (Li–O–Li 99 to 180°) and 2 Np. Through its 6 O, Np shares edges with 8 Li and 2 Np, and corners with 4 Li and 2 Np (Np–O–Np 180°).", "The relaxed crystal is itself among the listed phases, one from OQMD.", "In rougher runs, whose k-points may differ, another magnetic order lies only 1.7 meV per Np above the one that is given, and has a gap in r²SCAN+U that is about 0.4 eV wider.", "Occupations of the f shells' natural orbitals, out of 1 for each spin, with U = 1 eV on Np: Np, majority 1.00, 0.99 × 2, 0.16, 0.14, 0.12, 0.00 and minority 0.12, 0.10, 0.09, 0.04, 0.03 × 2, 0.00. These 5f orbitals are found without spin–orbit coupling, which would mix them, so the real states are combinations of them.", "The electrons with a U may settle in several states, and this is the lowest that a search found in this cell."]}, "run_times": {"relaxation_and_ground_state": ["r²SCAN+U single point, 18 runs: from 6 s (6 atoms, 120 k-points, light settings) to 43 s (6 atoms, 576 k-points, spin-polarised) on 4 vCPUs (Intel Xeon), summing to 6.2 min.", "r²SCAN+U single point (12 atoms, 288 k-points, spin-polarised): 21 s on 16 vCPUs (Intel Xeon).", "r²SCAN+U search for the lowest filling of the orbitals, 2 runs (spin-polarised, light settings): 7 s (12 atoms, 18 k-points) and 46 s (6 atoms, 36 k-points) on 4 vCPUs (Intel Xeon).", "r²SCAN+U relaxation (6 atoms, 120 k-points, spin-polarised, 6 steps): 43 s on 4 vCPUs (Intel Xeon).", "r²SCAN+U single point with band energies, 3 runs (12 atoms, 288 k-points, spin-polarised): from 21 s (bands at 11 k-points) to 38 s (bands at 127 k-points) on 16 vCPUs (Intel Xeon), summing to 95 s.", "r²SCAN+U single point with band energies (12 atoms, 36 k-points, bands at 14 k-points, spin-polarised): 27 s on 4 vCPUs (Intel Xeon).", "r²SCAN+U+SOC single point with band energies (12 atoms, 36 k-points, bands at 14 k-points): 51 s on 16 vCPUs (Intel Xeon).", "Together these used 78 vCPU-minutes."]}}